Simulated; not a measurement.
{"property": "binding energies and charge levels of a defect pair", "host": "monoclinic ZrO₂", "formula": "ZrO2", "space_group": "P2_1/c", "defect": "C on a site of O next to Hf on a site of Zr", "symbol": "C_O–Hf_Zr", "method": "The defects' values and the gaps are calculated by DFT, and not measured. The main ones are the hybrid HSE06's, with PBE0's and r²SCAN's beside them where those were obtained. The program is the DFT code, a plane-wave PAW code, at 420 eV, with one mean-value k-point in each supercell. In every functional the cell is held at r²SCAN's lattice, and the host's sites and the distances between them are r²SCAN's. At each charge r²SCAN relaxed many starts in the small cell (sites, bonds made or broken, spins and random moves), and the best of those in the main cell. HSE06 then relaxed the best few at the charges that might be stable, with further starts where a carrier might settle on one atom. PBE0, whose gap is wider, relaxed HSE06's lowest states again. Charged cells have Kumagai and Oba's correction (Phys. Rev. B 89, 195205), by our own code, with the static permittivity. Band edges are the perfect crystal's in the same functional, a hybrid's from a coarse mesh plus r²SCAN's change to a fine one, and they aren't shifted to the measured gap. As a check of the size, r²SCAN's lowest structures were relaxed again in the large cell. There is no spin–orbit coupling, dispersion term or vibrational energy. Each run's spin is collinear and fixed. Open shells with no net spin were tried only on dangling bonds in a covalent crystal, or where some moments had turned over by themselves. Holes on separate anions were mostly tried only with parallel spins, so their net spin is undecided.", "known_error": "Against 60 measured levels of pairs, most of them in Si and none a deep one in an oxide, this method's HSE06 missed by 0.09 eV on average and by at most 0.42, so close levels or spins may be in the wrong order, and 14 of the 60 came out metastable or at or beyond a band's edge. Against 18 measured binding energies HSE06 missed by 0.21 eV on average and by at most 0.74, nearly always binding too strongly. Other functionals' values weren't checked against measurements. Levels in wide-gap oxides and nitrides are probably less sure, since they move with the share of exact exchange. The large cell moved about 95% of r²SCAN's levels and bindings by 0.09 eV or less, though it tends to move a layered host's further. Searching 61 defects again, with three times the random moves, found a lower state in HSE06 for 5 of them, by 0.2 to 0.5 eV, and at 7 of 183 stable charges.", "definitions": "The two parts are nearest neighbours of their kinds of site, and an interstitial lies beside its partner or on an atom beside it. A binding energy is the separate parts' energy less the pair's, so it's positive where they attract. At a fixed charge the parts share it in the cheapest way that their counted states allow, which may leave a hole (h⁺) or an electron (e⁻) to the crystal. At a given Fermi level each has its own stable charge, and electrons come and go at that level. A neutral defect is the lowest of its neutral state and its charged ones with their carriers given to the crystal, at the band's edge or self-trapped. Each charge has the lowest sites, shape and spin that were found for it, so a level may join states on unlike sites. Levels are thermodynamic. Stable charges, structures and unlabelled values are HSE06's. A level at or just beyond an edge is of a localised state, and may lie inside the real gap, above all where HSE06's is too narrow. Another functional's values are for the same charges, from its own valence band, and may lie outside its own gap. They're left out where no such state was obtained in it, or its lowest isn't counted. A state isn't counted if a carrier has over 30% of its weight spread on the far half of the atoms, so shallow, hydrogen-like levels are missing, and such a donor or acceptor shows as charged across the gap. Nor is one in which the host breaks down at an extreme charge, by joining its anions with more holes than the parts bring or by further atoms leaving their sites, though most that have a milder charge's shape do count, as do most pairs with v_O at +2. Such states weren't searched in full. A state's energy is its cell's less the perfect cell's, with its electrons exchanged at the valence band's top and no reservoir for its atoms. Its nearest atoms are in Å from its middle. An atom's moment is the spin in its share of the cell, which can be a neighbour's dangling bond's. A small v is a vacancy.", "notes_with_values_in_HSE06_unless_they_name_another_method": ["Some of these results are doubtful; see the notes after them."], "band_gap_eV": {"HSE06": 5.21, "PBE0": 5.97, "r2SCAN": 4.16}, "binding_energies": {"at_fixed_charge": [{"reaction": "C_O(+6) + Hf_Zr(0) → C_O–Hf_Zr(+6)", "binding_eV": {"HSE06": 0.04, "PBE0": 0.06, "r2SCAN": 0.07, "r2SCAN_in_the_large_cell": 0.02}}, {"reaction": "C_O(+4) + Hf_Zr(0) → C_O–Hf_Zr(+4)", "binding_eV": {"HSE06": -0.02, "PBE0": -0.02, "r2SCAN": 0.02, "r2SCAN_in_the_large_cell": -0.02}}, {"reaction": "C_O(+3) + Hf_Zr(0) → C_O–Hf_Zr(+3)", "binding_eV": {"HSE06": -0.03, "PBE0": -0.05, "r2SCAN": -0.01, "r2SCAN_in_the_large_cell": -0.04}}, {"reaction": "C_O(+1) + Hf_Zr(0) → C_O–Hf_Zr(+1)", "binding_eV": {"HSE06": 0.01, "PBE0": 0.01, "r2SCAN": -0.05, "r2SCAN_in_the_large_cell": -0.05}}, {"reaction": "C_O(-2) + Hf_Zr(0) → C_O–Hf_Zr(-2)", "binding_eV": {"HSE06": -0.04, "PBE0": -0.04, "r2SCAN": -0.04, "r2SCAN_in_the_large_cell": -0.04}}], "by_fermi_level_in_HSE06": [{"fermi_level": "the host's own trapped hole's", "reaction": "C_O(+6) + Hf_Zr(0) → C_O–Hf_Zr(+6)", "binding_eV": {"HSE06": 0.04}}, {"fermi_level": "mid-gap", "reaction": "C_O(+3) + Hf_Zr(0) → C_O–Hf_Zr(+3)", "binding_eV": {"HSE06": -0.03}}, {"fermi_level": "the conduction band's bottom", "reaction": "C_O(-2) + Hf_Zr(0) → C_O–Hf_Zr(-2)", "binding_eV": {"HSE06": -0.04}}], "between_neutral_defects_in_HSE06": {"binding_eV": {"HSE06": -0.03}, "with_their_carriers_in_the_crystal": []}, "further_apart_in_r2SCAN": {"charge": -2, "about": "Some pairings beyond nearest neighbours, on the nearest pair's kinds of site, each relaxed once at its spin, with no search. A negative energy means that it's bound more strongly.", "pairings": [{"sites_apart_Å": 3.88, "energy_above_the_nearest_pair_eV": {"r2SCAN": -0.05}}, {"sites_apart_Å": 4.05, "energy_above_the_nearest_pair_eV": {"r2SCAN": -0.04}}, {"sites_apart_Å": 4.27, "energy_above_the_nearest_pair_eV": {"r2SCAN": -0.06}}, {"sites_apart_Å": 4.4, "energy_above_the_nearest_pair_eV": {"r2SCAN": -0.06}}, {"sites_apart_Å": 4.47, "energy_above_the_nearest_pair_eV": {"r2SCAN": -0.05}}, {"sites_apart_Å": 4.52, "energy_above_the_nearest_pair_eV": {"r2SCAN": -0.04}}, {"sites_apart_Å": 4.63, "energy_above_the_nearest_pair_eV": {"r2SCAN": -0.05}}, {"sites_apart_Å": 4.94, "energy_above_the_nearest_pair_eV": {"r2SCAN": -0.04}}]}}, "stable_charges_in_HSE06": [6, 4, 3, 1, -2], "charge_transition_levels": [{"transition": "(+6/+4)", "above_valence_band_eV": {"HSE06": 2.51, "PBE0": 2.88, "r2SCAN": 1.63, "r2SCAN_in_the_large_cell": 1.65}, "below_conduction_band_in_HSE06_eV": 2.7}, {"transition": "(+4/+3)", "above_valence_band_eV": {"HSE06": 2.6, "PBE0": 2.99, "r2SCAN": 1.82, "r2SCAN_in_the_large_cell": 1.77}, "below_conduction_band_in_HSE06_eV": 2.61}, {"transition": "(+3/+1)", "above_valence_band_eV": {"HSE06": 2.94, "PBE0": 3.32, "r2SCAN": 2.19, "r2SCAN_in_the_large_cell": 2.17}, "below_conduction_band_in_HSE06_eV": 2.27}, {"transition": "(+1/-2)", "above_valence_band_eV": {"HSE06": 2.95, "PBE0": 3.35, "r2SCAN": 2.23, "r2SCAN_in_the_large_cell": 2.23}, "below_conduction_band_in_HSE06_eV": 2.25}], "levels_of_metastable_charges_between": [{"transition": "(+6/+5)", "above_valence_band_eV": {"HSE06": 3.07, "r2SCAN": 2.25}, "below_conduction_band_in_HSE06_eV": 2.14}, {"transition": "(+5/+4)", "above_valence_band_eV": {"HSE06": 1.94, "r2SCAN": 1.0}, "below_conduction_band_in_HSE06_eV": 3.27}, {"transition": "(+3/+2)", "above_valence_band_eV": {"HSE06": 3.01, "r2SCAN": 2.26}, "below_conduction_band_in_HSE06_eV": 2.2}, {"transition": "(+2/+1)", "above_valence_band_eV": {"HSE06": 2.88, "r2SCAN": 2.12}, "below_conduction_band_in_HSE06_eV": 2.33}, {"transition": "(+1/0)", "above_valence_band_eV": {"HSE06": 3.04, "r2SCAN": 2.44}, "below_conduction_band_in_HSE06_eV": 2.17}, {"transition": "(0/-1)", "above_valence_band_eV": {"HSE06": 3.03, "r2SCAN": 2.09}, "below_conduction_band_in_HSE06_eV": 2.18}, {"transition": "(-1/-2)", "above_valence_band_eV": {"HSE06": 2.79, "r2SCAN": 2.15}, "below_conduction_band_in_HSE06_eV": 2.41}], "parts_alone": {"C_O": {"stable_charges_in_HSE06": [6, 4, 3, -2], "charge_transition_levels": [{"transition": "(+6/+4)", "above_valence_band_eV": {"HSE06": 2.47, "PBE0": 2.84, "r2SCAN": 1.6, "r2SCAN_in_the_large_cell": 1.63}, "below_conduction_band_in_HSE06_eV": 2.73}, {"transition": "(+4/+3)", "above_valence_band_eV": {"HSE06": 2.59, "PBE0": 2.96, "r2SCAN": 1.79, "r2SCAN_in_the_large_cell": 1.76}, "below_conduction_band_in_HSE06_eV": 2.61}, {"transition": "(+3/-2)", "above_valence_band_eV": {"HSE06": 2.95, "PBE0": 3.34, "r2SCAN": 2.2, "r2SCAN_in_the_large_cell": 2.21}, "below_conduction_band_in_HSE06_eV": 2.26}], "levels_of_metastable_charges_between": [{"transition": "(+6/+5)", "above_valence_band_eV": {"HSE06": 3.04, "PBE0": 3.4, "r2SCAN": 2.19, "r2SCAN_in_the_large_cell": 2.17}, "below_conduction_band_in_HSE06_eV": 2.17}, {"transition": "(+5/+4)", "above_valence_band_eV": {"HSE06": 1.91, "PBE0": 2.28, "r2SCAN": 1.02, "r2SCAN_in_the_large_cell": 1.08}, "below_conduction_band_in_HSE06_eV": 3.3}, {"transition": "(+3/+2)", "above_valence_band_eV": {"HSE06": 3.04, "PBE0": 3.44, "r2SCAN": 2.27, "r2SCAN_in_the_large_cell": 2.24}, "below_conduction_band_in_HSE06_eV": 2.17}, {"transition": "(+2/+1)", "above_valence_band_eV": {"HSE06": 2.88, "PBE0": 3.27, "r2SCAN": 2.08, "r2SCAN_in_the_large_cell": 2.09}, "below_conduction_band_in_HSE06_eV": 2.32}, {"transition": "(+1/0)", "above_valence_band_eV": {"HSE06": 3.0, "PBE0": 3.4, "r2SCAN": 2.45, "r2SCAN_in_the_large_cell": 2.46}, "below_conduction_band_in_HSE06_eV": 2.2}, {"transition": "(0/-1)", "above_valence_band_eV": {"HSE06": 3.06, "PBE0": 3.43, "r2SCAN": 2.12, "r2SCAN_in_the_large_cell": 2.12}, "below_conduction_band_in_HSE06_eV": 2.15}, {"transition": "(-1/-2)", "above_valence_band_eV": {"HSE06": 2.76, "PBE0": 3.15, "r2SCAN": 2.1, "r2SCAN_in_the_large_cell": 2.12}, "below_conduction_band_in_HSE06_eV": 2.45}]}, "Hf_Zr": {"stable_charges_in_HSE06": [0], "charge_transition_levels": []}}, "states": [{"method": "HSE06", "charge": 6, "stable_for_fermi_levels_eV": [0.0, 2.51], "net_spin_μB": 0, "structure": "One Hf lies on a 7-fold site of Zr, with 6 O at 1.99 to 2.37 Å. One C lies between the sites, with 3 O at 1.27 to 1.28 Å and 2 Zr at 2.53 to 2.87 Å. A 3-fold site of O is empty, 2.33 Å from the Hf and 2.42 Å from the C. Those two atoms are 3.47 Å apart.", "energy_eV": {"HSE06": -11229.606}, "of_which_Kumagai_Oba_correction_eV": 3.15, "nearest_atoms": ["Hf 0.93 1.52 0.22", "C -0.51 -1.30 -1.19", "O -0.72 -1.97 -0.14", "O -0.57 -1.88 -2.32", "O -0.16 -0.07 -1.17", "O -0.92 2.20 -0.07", "O 1.52 2.78 1.66", "O 1.88 2.87 -0.96", "O 1.52 0.18 1.74", "O 2.34 0.28 -0.85", "Zr 0.35 -0.98 3.02", "Zr -2.56 -1.32 0.83", "O -1.38 -1.97 2.38", "Zr 1.59 -0.85 -2.53", "O 1.90 -2.32 -0.99", "O -0.89 0.54 3.56", "O -2.86 0.14 -0.67", "Zr -1.88 -3.73 -1.98", "O -3.22 -2.45 -0.89", "O 1.41 -2.48 1.68"], "next_state_found": {"method": "HSE06", "higher_by_eV": {"HSE06": 0.37}, "net_spin_μB": 0, "structure": "One C lies between the sites, with 4 O at 1.37 to 1.43 Å, 2 Zr at 2.62 to 2.71 Å and 1 Hf at 2.74 Å. One Hf lies on a 7-fold site of Zr, with 7 O at 1.98 to 2.28 Å and 1 C at 2.74 Å. A 3-fold site of O is empty, 2.56 Å from the C and 5.21 Å from the Hf. Those two atoms are 2.74 Å apart. Of the host's other atoms, these have drawn apart: Zr–O from 2.16 to 2.87 Å, O–Zr from 2.17 to 3.05 Å and Zr–O from 2.16 to 3.00 Å."}}, {"method": "HSE06", "charge": 5, "stable_for_fermi_levels_eV": null, "net_spin_μB": 1, "structure": "One Hf lies on a 7-fold site of Zr, with 6 O at 2.00 to 2.34 Å. One C lies between the sites, with 3 O at 1.35 to 1.36 Å and 3 Zr at 2.60 to 2.75 Å. A 3-fold site of O is empty, 2.30 Å from the Hf and 2.47 Å from the C. Those two atoms are 3.54 Å apart. Its largest moments, in μB, are 0.55 on C and 0.10 on O.", "energy_eV": {"HSE06": -11226.536}, "of_which_Kumagai_Oba_correction_eV": 2.273}, {"method": "HSE06", "charge": 4, "stable_for_fermi_levels_eV": [2.51, 2.6], "net_spin_μB": 0, "structure": "One Hf lies 0.30 Å from a 7-fold site of Zr, with 6 O at 2.01 to 2.29 Å. One C lies between the sites, with 2 O at 1.29 to 1.31 Å and 2 Zr at 2.39 to 2.66 Å. A 3-fold site of O is empty, 2.34 Å from the Hf and 2.18 Å from the C. Those two atoms are 3.21 Å apart.", "energy_eV": {"HSE06": -11224.596}, "of_which_Kumagai_Oba_correction_eV": 1.498, "nearest_atoms": ["Hf 1.00 1.39 0.18", "C -0.67 -1.02 -1.12", "O -0.55 -1.85 -2.09", "O -0.04 0.10 -1.40", "O -0.85 2.11 -0.06", "O 1.59 2.65 1.64", "O 1.95 2.73 -1.00", "O 1.61 0.06 1.71", "O 2.41 0.10 -0.85", "Zr -2.24 -1.56 0.60", "Zr 0.45 -1.13 2.99", "O -1.28 -2.00 2.42", "O -2.81 0.03 -0.76", "O -1.05 -3.23 0.09", "Zr 1.61 -1.03 -2.50", "O -0.75 0.45 3.52", "O 1.47 -2.60 1.63", "O -2.28 0.12 -3.37", "O -3.15 0.04 1.85", "Zr -1.76 1.65 -1.99", "O -3.27 -2.54 -0.98"], "next_state_found": {"method": "HSE06", "higher_by_eV": {"HSE06": 0.04}, "net_spin_μB": 0, "structure": "One Hf lies 0.37 Å from a 7-fold site of Zr, with 6 O at 2.02 to 2.36 Å and 1 C at 2.26 Å. One C lies between the sites, with 2 O at 1.29 Å, 1 Hf at 2.26 Å and 1 Zr at 2.76 Å. A 3-fold site of O is empty, 2.34 Å from the Hf and 2.24 Å from the C. Those two atoms are 2.26 Å apart."}}, {"method": "HSE06", "charge": 3, "stable_for_fermi_levels_eV": [2.6, 2.94], "net_spin_μB": 1, "structure": "One C lies between the sites, with 2 O at 1.37 to 1.38 Å, 2 Zr at 2.33 to 2.64 Å and 1 Hf at 2.47 Å. One Hf lies on a 7-fold site of Zr, with 6 O at 2.03 to 2.30 Å and 1 C at 2.47 Å. A 3-fold site of O is empty, 1.04 Å from the C and 2.16 Å from the Hf. Those two atoms are 2.47 Å apart. Of the host's other atoms, these have drawn apart: Zr–O from 2.16 to 3.13 Å. Its largest moments, in μB, are 0.51 on C, 0.11 on O, 0.11 on Zr and 0.10 on O.", "energy_eV": {"HSE06": -11221.997}, "of_which_Kumagai_Oba_correction_eV": 0.896, "nearest_atoms": ["C 0.28 0.94 0.32", "Hf -1.05 -1.03 -0.31", "O 0.34 1.10 1.68", "O 0.10 2.11 -0.40", "O 0.28 -2.38 -1.04", "O -2.51 -2.13 0.68", "O -1.65 0.43 -1.72", "O -0.16 -1.59 1.55", "O -2.11 -2.07 -1.94", "Zr 1.62 -0.71 1.89", "Zr 2.22 1.63 -0.77", "O -2.17 0.56 0.92", "O 3.06 0.51 0.85", "O 1.19 0.89 -2.47", "Zr -1.53 2.11 2.29", "O 2.61 -2.11 0.68"], "next_state_found": {"method": "HSE06", "higher_by_eV": {"HSE06": 0.26}, "net_spin_μB": 1, "structure": "One Hf lies on a 7-fold site of Zr, with 6 O at 2.07 to 2.21 Å and 1 C at 2.28 Å. One C lies between the sites, with 2 O at 1.39 to 1.40 Å, 1 Hf at 2.28 Å and 2 Zr at 2.63 to 2.73 Å. A 3-fold site of O is empty, 2.29 Å from the Hf and 2.12 Å from the C. Those two atoms are 2.28 Å apart. Its largest moments, in μB, are 0.59 on C."}}, {"method": "HSE06", "charge": 2, "stable_for_fermi_levels_eV": null, "net_spin_μB": 0, "structure": "One C lies 0.92 Å from a 3-fold site of O, with 1 O at 1.31 Å, 1 Zr at 2.20 Å and 1 Hf at 2.27 Å. One Hf lies on a 7-fold site of Zr, with 6 O at 2.07 to 2.24 Å and 1 C at 2.27 Å. Those two atoms are 2.27 Å apart.", "energy_eV": {"HSE06": -11218.99}, "of_which_Kumagai_Oba_correction_eV": 0.445}, {"method": "HSE06", "charge": 1, "stable_for_fermi_levels_eV": [2.94, 2.95], "net_spin_μB": 1, "structure": "One C lies 0.86 Å from a 3-fold site of O, with 1 O at 1.43 Å, 1 Zr at 2.14 Å and 1 Hf at 2.22 Å. One Hf lies on a 7-fold site of Zr, with 6 O at 2.08 to 2.27 Å and 1 C at 2.22 Å. Those two atoms are 2.22 Å apart. Its largest moments, in μB, are 0.70 on C.", "energy_eV": {"HSE06": -11216.113}, "of_which_Kumagai_Oba_correction_eV": 0.142, "nearest_atoms": ["C 0.92 0.57 -0.25", "Hf -0.92 -0.57 0.25", "O 1.08 1.09 -1.57", "O 0.29 -2.14 -0.38", "O -1.60 0.97 -1.08", "O -0.03 -1.11 2.12", "Zr 2.25 2.24 -0.06", "O -1.98 -1.57 -1.32", "O -2.44 -1.69 1.34", "O -1.93 1.01 1.53", "O 0.42 3.26 -0.42", "O 3.15 1.07 1.56", "O 3.67 1.00 -1.13", "Zr 1.70 -0.13 2.57"], "next_state_found": {"method": "HSE06", "higher_by_eV": {"HSE06": 0.06}, "net_spin_μB": 1, "structure": "One C lies 0.90 Å from a 3-fold site of O, with 1 O at 1.38 Å, 2 Zr at 2.28 Å and 1 Hf at 2.50 Å. One Hf lies on a 7-fold site of Zr, with 6 O at 2.05 to 2.28 Å and 1 C at 2.50 Å. Those two atoms are 2.50 Å apart. Its largest moments, in μB, are 0.62 on C and 0.12 on O."}}, {"method": "HSE06", "charge": 0, "stable_for_fermi_levels_eV": null, "net_spin_μB": 0, "structure": "One C lies 0.37 Å from a 4-fold site of O, with 1 O at 1.53 Å, 3 Zr at 2.13 to 2.29 Å and 1 Hf at 2.31 Å. One Hf lies on a 7-fold site of Zr, with 7 O at 2.10 to 2.82 Å and 1 C at 2.31 Å. Those two atoms are 2.31 Å apart. Of the host's other atoms, these have drawn apart: O–Zr from 2.07 to 2.81 Å.", "energy_eV": {"HSE06": -11213.073}, "of_which_Kumagai_Oba_correction_eV": 0}, {"method": "HSE06", "charge": -1, "stable_for_fermi_levels_eV": null, "net_spin_μB": 1, "structure": "One Hf lies on a 7-fold site of Zr, with 6 O at 2.09 to 2.25 Å and 1 C at 2.23 Å. One C lies on a 4-fold site of O, with 3 Zr at 2.17 to 2.27 Å, 1 Hf at 2.23 Å and 4 O at 2.68 to 2.70 Å. Those two atoms are 2.23 Å apart. Its largest moments, in μB, are 0.69 on C and 0.10 on Zr.", "energy_eV": {"HSE06": -11210.045}, "of_which_Kumagai_Oba_correction_eV": 0.008}, {"method": "HSE06", "charge": -2, "stable_for_fermi_levels_eV": [2.95, 5.21], "net_spin_μB": 0, "structure": "One Hf lies on a 7-fold site of Zr, with 6 O at 2.09 to 2.30 Å and 1 C at 2.16 Å. One C lies on a 4-fold site of O, with 3 Zr at 2.11 to 2.16 Å, 1 Hf at 2.16 Å and 3 O at 2.64 to 2.73 Å. Those two atoms are 2.16 Å apart.", "energy_eV": {"HSE06": -11207.25}, "of_which_Kumagai_Oba_correction_eV": 0.161, "nearest_atoms": ["Hf 0.52 -0.75 -0.57", "C -0.52 0.75 0.57", "O 2.34 0.25 -0.34", "Zr -2.05 -0.33 1.55", "Zr 0.11 2.20 1.97", "Zr -1.61 1.76 -0.99", "O -0.06 0.66 -2.12", "O 1.77 -2.35 -1.36", "O 1.38 -1.54 1.27", "O -0.99 -2.02 0.38", "O -0.58 -1.86 -2.25", "O -2.98 0.35 -0.30", "O -1.03 3.40 0.36", "O -0.99 0.68 3.31", "O 1.90 1.12 2.33"], "next_state_found": {"method": "HSE06", "higher_by_eV": {"HSE06": 0.06}, "net_spin_μB": 0, "structure": "One Hf lies on a 7-fold site of Zr, with 6 O at 2.08 to 2.30 Å and 1 C at 2.18 Å. One C lies on a 4-fold site of O, with 3 Zr at 2.11 to 2.14 Å, 1 Hf at 2.18 Å and 3 O at 2.64 to 2.73 Å. Those two atoms are 2.18 Å apart."}}], "search": {"charges_tried": [-4, -3, -2, -1, 0, 1, 2, 3, 4, 5, 6, 7, 8], "r2SCAN_relaxations_in_the_small_cell": 785, "r2SCAN_relaxations_in_the_main_cell": 76, "HSE06_relaxations": 42}, "host_crystal": {"lattice": "relaxed in r²SCAN", "primitive_cell_Å": ["5.1540 0.0000 -0.0098", "0.0000 5.2256 0.0000", "-0.8618 0.0000 5.2606"], "atoms_Å": ["Zr 0.9036 0.2201 1.5249", "Zr 3.3885 5.0055 3.7259", "Zr 3.8195 2.8328 1.0956", "Zr 0.4727 2.3927 4.1552", "O -0.1904 3.8812 2.7459", "O 4.4826 1.3444 2.5049", "O 4.0516 1.2684 5.1352", "O 0.2405 3.9572 0.1156", "O 1.6574 0.8734 3.4432", "O 2.6348 4.3522 1.8076", "O 2.2039 3.4861 4.4379", "O 2.0883 1.7394 0.8129"], "static_permittivity_in_r2SCAN_xx_yy_zz": [22.5, 21.0, 16.8], "supercells": {"small": {"atoms": 72, "nearest_image_Å": 9.6}, "main": {"atoms": 144, "nearest_image_Å": 12.5, "matrix": [[-1, -2, -1], [1, -2, 1], [-2, 1, 1]], "k_point": [0.23, -0.23, 0.208]}, "large": {"atoms": 288, "nearest_image_Å": 16}}}, "notes_on_the_results": {"notes_with_values_in_HSE06_unless_they_name_another_method": ["C_O–Hf_Zr(+6) has a charge correction of 3.1 eV, so its energy is less sure.", "C_O–Hf_Zr(+6) fits a point charge poorly, so its correction may be off by 0.2 eV, by a rough estimate.", "C_O(+6) has a charge correction of 2.8 eV, so its energy is less sure.", "C_O(+6) fits a point charge poorly, so its correction may be off by 0.2 eV, by a rough estimate.", "C_O(+4) has more of the host's atoms off their sites than at -2, so its further carriers may be held by the rearranged host as much as by the defect.", "In HSE06 the host traps a hole by itself, 0.17 eV from the band's edge, so a further one that a defect holds no more than 0.05 eV deeper isn't counted."]}, "run_times": ["search of many r²SCAN relaxations, four at a time, in the small cell, 16 runs (72 atoms): 720 to 2,139 s each on 16 vCPUs (AMD EPYC).", "r²SCAN relaxation, in the main cell, 85 runs: 39 to 478 s each on 8 vCPUs (AMD EPYC, Intel Xeon).", "HSE06 band edges, in the primitive cell (12 atoms): 15 s on 32 vCPUs (AMD EPYC).", "r²SCAN band edges, in the primitive cell, 2 runs (12 atoms): 4 to 33 s each on 32 vCPUs (AMD EPYC).", "HSE06 relaxation, in the main cell, 43 runs: 7 to 19 s each on one H100.", "r²SCAN relaxation, in the large cell, 6 runs: 4 to 10 s each on one H100.", "PBE0 relaxation, in the main cell, 6 runs: 6 to 11 s each on one H100.", "PBE0 band edges, in the primitive cell (12 atoms): 13 s on 32 vCPUs (AMD EPYC)."]}